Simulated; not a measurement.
{"material": "amorphous SiO₂/largely crystalline HfO₂ with an oxide layer of Nb", "family": "dipole layers between amorphous silica and largely crystalline hafnia", "design": {"dopant": "Nb", "codopant": null, "share": 50}, "added_cations_1e14_per_cm2": {"Nb": 7.26}, "method": "Learned potentials made this structure. NEP89 quenched the two films, and PET-MAD relaxed them, and then, with every mass set to 25 u, melted the middle of the stack at 5000 K, held it at 3200 K for 4.5 ps, cooled it to 1400 K in 9 ps and then to 100 K, and relaxed it. r²SCAN at 500 eV (PAW, Γ point, dipole correction) then relaxed it for up to 12 steps, towards 0.12 eV/Å. Atoms tagged 0 stayed where the potentials put them, and those tagged 2 moved as one body. The undoped stacks' and crystalline oxides' values were calculated beforehand in the DFT code, with the same PAW files. A threshold shift is the vacuum step of a blank, which is the same stack with a layer of HfO₂, less this stack's.", "check_against_measurements": "This method missed its check: for six elements, differences between mean shifts were 0.32 V off, where 0.25 was allowed and predicting no change gives 0.44. That supports a large change's direction, and not its size. The other quantities are unchecked. No measured shift was compared for Nb.", "limits": "There is no silicon channel, gate metal or fixed charge, and the layer was put at the interface by hand. The potentials have no explicit long-range electrostatics. PET-MAD's energies favour large dipoles more than r²SCAN's do, so it probably exaggerates differences between layers. The slab's free faces can set its gap. The melt's height is fixed by an assumed volume for each oxide, which the added thickness mostly repeats.", "note": "This is one small glass. Its step scatters from glass to glass by 0.6 to 1.2 V, depending on the layer, so only the mean of many is a prediction. A state's shares are as the DFT code divides it among the atoms, and another division would give other shares.", "zero_of_the_shifts": "The blank only adds HfO₂ to HfO₂, which should shift nothing, yet its vacuum step lies 0.26 ± 0.05 V from that of the stack with no layer, for an unknown cause. So the zero of these shifts is unsure by about that much, and those from the blank were mostly more negative than the measured ones. This layer's mean shift is negative from the blank and positive from the stack with no layer, so the calculation doesn't show which way it moves a threshold.", "threshold_shift_of_all_cells_V": {"mean": -0.194, "standard_error": 0.054, "cells": 128, "mean_from_the_stack_with_no_layer": 0.071}, "r2SCAN": {"vacuum_step_hafnia_less_silica_eV": -0.969, "slab_gap_eV": 3.163, "highest_filled_state_shares": {"O": 0.96, "Si": 0.0, "Hf": 0.04, "Nb": 0.0}, "lowest_empty_state_shares": {"O": 0.31, "Si": 0.01, "Hf": 0.01, "Nb": 0.67}, "threshold_shift_V": -0.671, "largest_force_left_eV_per_angstrom": 0.058, "dopants": {"Nb": {"effective_coordination_number": 4.59, "oxygen_bond_angstrom": 1.914, "share_of_its_oxygens_on_Si": 0.14, "share_of_its_oxygens_on_Hf": 0.46}}, "Si_O_Si_bridges": 46, "oxygens_on_one_Si": 4, "O_O_bonds": 0}, "HSE06_on_that_structure": {"vacuum_step_hafnia_less_silica_eV": -1.04, "slab_gap_eV": 4.231}, "structure_from_the_learned_potentials": {"cell_angstrom": [10.5, 10.5, 30.0], "elements": "O O Si O Si O Si O O O O Si O Si O O Si O O O O O O Si O O O O Si O O O Si Si Si O O Si O O Si O Si O O Si Si O O Si O Si Si O Si Si O O O O O O O O O O O Si O O Si Si O O Hf Hf O O O Hf Hf O O O O Hf Hf O Hf O Hf Hf O O O O O O O Hf Hf O O O O O O O O O Hf Hf O O O Hf Hf O O Hf O Hf O O O O Hf O Hf Hf O Hf Hf O O O O O Hf O Hf O O O O Nb O O O O Nb Nb O O O O O O O O O O O Nb Nb Nb Nb O O Nb O O", "tags": "0000110011101101010100000011000010000101101100111010111101000110010010101112212211121221222121112122111121111221121212222122211122211222121212211111111111111111111111111111", "positions_angstrom": [[2.664, 7.051, 7.592], [5.564, 3.476, 8.064], [6.219, 0.589, 7.093], [2.446, 10.055, 9.003], [4.444, 4.116, 11.895], [5.658, 0.072, 10.236], [6.163, 3.412, 6.563], [1.375, 8.033, 5.559], [3.446, 1.631, 15.161], [6.685, 6.562, 10.15], [9.612, 8.721, 11.785], [8.824, 4.387, 7.381], [4.954, 5.677, 11.963], [6.706, 2.127, 12.381], [7.292, 1.156, 8.206], [0.186, 3.17, 12.681], [5.41, 6.345, 6.07], [4.104, 7.113, 9.946], [6.736, 7.254, 5.76], [0.216, 10.395, 10.076], [0.376, 8.959, 7.811], [8.032, 5.595, 8.061], [9.531, 3.603, 8.621], [0.558, 3.048, 8.643], [3.46, 4.846, 8.642], [6.916, 9.828, 6.359], [5.453, 3.131, 12.763], [7.118, 2.166, 10.783], [0.179, 8.973, 6.212], [4.008, 6.889, 5.375], [3.392, 2.081, 8.664], [5.607, 4.732, 5.746], [1.588, 2.96, 11.809], [7.649, 8.38, 6.551], [3.836, 6.4, 8.519], [9.908, 4.815, 6.24], [5.872, 1.86, 6.096], [9.522, 10.196, 11.121], [5.21, 6.528, 7.668], [1.073, 7.963, 10.172], [9.584, 2.076, 13.233], [7.77, 8.082, 8.161], [5.356, 6.944, 10.993], [9.258, 6.774, 10.035], [9.162, 8.438, 5.913], [3.307, 0.58, 8.041], [7.913, 6.785, 9.13], [9.635, 0.784, 12.269], [2.222, 1.596, 12.436], [0.934, 4.253, 6.135], [2.809, 4.04, 12.143], [4.21, 3.451, 8.927], [7.047, 0.854, 9.814], [3.924, 10.119, 12.297], [1.054, 9.306, 9.23], [5.426, 9.978, 11.744], [0.987, 2.714, 5.513], [4.668, 3.471, 10.446], [1.383, 4.032, 7.664], [1.86, 5.415, 5.502], [4.829, 0.07, 7.789], [1.151, 3.008, 10.2], [8.163, 10.294, 10.287], [2.594, 0.757, 6.586], [7.766, 3.491, 6.581], [0.207, 6.452, 12.298], [0.278, 0.039, 5.706], [2.464, 6.873, 5.972], [5.69, 8.354, 11.755], [0.528, 1.597, 7.895], [10.307, 7.435, 11.063], [1.073, 1.298, 6.365], [7.515, 7.02, 20.709], [0.745, 6.679, 17.198], [8.632, 5.257, 20.529], [2.446, 8.754, 24.204], [0.976, 8.756, 22.81], [2.178, 5.337, 18.808], [8.946, 8.765, 22.603], [2.448, 1.752, 24.203], [8.733, 8.762, 20.534], [0.488, 10.411, 16.98], [10.087, 7.03, 20.953], [1.3, 0.005, 24.624], [6.07, 10.06, 17.106], [2.447, 5.25, 24.201], [10.364, 3.503, 23.088], [10.227, 1.758, 19.059], [7.701, 5.255, 24.188], [3.745, 7.002, 24.574], [5.11, 7.004, 23.098], [3.505, 1.873, 20.482], [3.744, 0.003, 24.579], [4.1, 9.477, 14.948], [7.411, 8.729, 18.835], [10.066, 8.772, 19.017], [8.947, 1.754, 22.606], [10.495, 8.183, 14.764], [0.979, 5.252, 22.805], [5.108, 0.004, 23.1], [3.569, 5.181, 20.487], [2.305, 2.078, 18.57], [2.05, 8.734, 18.936], [10.069, 3.534, 20.912], [3.692, 8.758, 22.618], [3.494, 0.067, 17.304], [2.36, 6.982, 20.717], [7.397, 1.633, 18.803], [4.754, 3.493, 21.028], [6.222, 8.755, 22.805], [5.111, 3.503, 23.098], [0.834, 3.504, 19.16], [2.261, 3.545, 20.645], [6.224, 1.752, 22.811], [8.662, 7.045, 16.931], [10.366, 7.004, 23.087], [3.424, 8.787, 20.477], [8.997, 7.007, 24.556], [6.554, 0.002, 24.622], [7.699, 8.755, 24.19], [8.95, 5.256, 22.603], [6.052, 6.909, 19.261], [1.3, 3.504, 24.625], [8.996, 0.007, 24.566], [3.696, 1.751, 22.617], [2.322, 0.136, 20.526], [0.826, 10.445, 19.138], [7.568, 10.478, 20.666], [7.702, 1.753, 24.194], [10.362, 0.007, 23.091], [3.744, 3.499, 24.574], [6.1, 0.089, 19.209], [8.715, 1.763, 20.437], [6.224, 5.255, 22.804], [6.555, 3.507, 24.619], [1.303, 7.001, 24.619], [4.858, 6.961, 20.926], [8.995, 3.506, 24.559], [0.877, 7.09, 19.301], [3.696, 5.25, 22.617], [6.538, 3.529, 18.494], [0.978, 1.755, 22.809], [6.556, 7.006, 24.617], [4.844, 0.021, 20.899], [8.506, 9.648, 15.667], [2.324, 5.752, 16.785], [8.035, 2.588, 13.211], [4.823, 8.677, 18.983], [3.024, 3.926, 16.694], [9.963, 1.452, 14.695], [10.319, 10.178, 15.354], [9.284, 5.073, 17.082], [8.049, 3.737, 17.058], [1.459, 10.132, 14.218], [1.865, 5.817, 14.851], [7.562, 3.527, 20.402], [9.526, 5.391, 15.1], [10.111, 10.473, 20.908], [0.338, 4.021, 17.145], [3.45, 7.215, 16.808], [6.012, 7.546, 16.791], [6.314, 0.539, 12.682], [5.008, 5.154, 18.987], [7.585, 8.516, 16.922], [3.739, 2.194, 17.041], [0.25, 6.474, 14.234], [4.388, 9.078, 16.706], [7.492, 5.462, 18.701], [5.408, 2.918, 16.868], [3.028, 0.428, 13.779], [10.016, 5.311, 19.041], [4.829, 1.78, 18.927]]}, "structure_after_r2SCAN": {"cell_angstrom": [10.5, 10.5, 30.0], "elements": "O O Si O Si O Si O O O O Si O Si O O Si O O O O O O Si O O O O Si O O O Si Si Si O O Si O O Si O Si O O Si Si O O Si O Si Si O Si Si O O O O O O O O O O O Si O O Si Si O O Hf Hf O O O Hf Hf O O O O Hf Hf O Hf O Hf Hf O O O O O O O Hf Hf O O O O O O O O O Hf Hf O O O Hf Hf O O Hf O Hf O O O O Hf O Hf Hf O Hf Hf O O O O O Hf O Hf O O O O Nb O O O O Nb Nb O O O O O O O O O O O Nb Nb Nb Nb O O Nb O O", "tags": "0000110011101101010100000011000010000101101100111010111101000110010010101112212211121221222121112122111121111221121212222122211122211222121212211111111111111111111111111111", "positions_angstrom": [[2.664, 7.051, 7.592], [5.564, 3.476, 8.064], [6.219, 0.589, 7.093], [2.446, 10.055, 9.003], [4.39, 4.156, 11.89], [5.654, 0.049, 10.18], [6.163, 3.412, 6.563], [1.375, 8.033, 5.559], [3.242, 1.633, 14.908], [6.673, 6.588, 10.151], [9.59, 8.76, 11.745], [8.824, 4.387, 7.381], [4.93, 5.706, 11.95], [6.617, 2.156, 12.352], [7.292, 1.156, 8.206], [0.115, 3.265, 12.596], [5.41, 6.345, 6.07], [4.097, 7.138, 9.932], [6.736, 7.254, 5.76], [0.212, 10.428, 10.062], [0.376, 8.959, 7.811], [8.032, 5.595, 8.061], [9.531, 3.603, 8.621], [0.558, 3.048, 8.643], [3.46, 4.846, 8.642], [6.916, 9.828, 6.359], [5.387, 3.169, 12.759], [7.039, 2.178, 10.757], [0.179, 8.973, 6.212], [4.008, 6.889, 5.375], [3.392, 2.081, 8.664], [5.607, 4.732, 5.746], [1.535, 3.048, 11.764], [7.649, 8.38, 6.551], [3.836, 6.4, 8.519], [9.908, 4.815, 6.24], [5.872, 1.86, 6.096], [9.511, 10.238, 11.098], [5.21, 6.528, 7.668], [1.07, 7.992, 10.166], [9.518, 2.177, 13.151], [7.77, 8.082, 8.161], [5.34, 6.973, 10.989], [9.25, 6.801, 10.0], [9.162, 8.438, 5.913], [3.307, 0.58, 8.041], [7.898, 6.787, 9.123], [9.585, 0.844, 12.233], [2.134, 1.643, 12.267], [0.934, 4.253, 6.135], [2.758, 4.109, 12.125], [4.21, 3.451, 8.927], [7.027, 0.86, 9.802], [3.808, 10.136, 12.07], [1.047, 9.33, 9.226], [5.356, 9.994, 11.682], [0.987, 2.714, 5.513], [4.627, 3.487, 10.454], [1.383, 4.032, 7.664], [1.86, 5.415, 5.502], [4.829, 0.07, 7.789], [1.143, 3.075, 10.166], [8.154, 10.322, 10.272], [2.594, 0.757, 6.586], [7.766, 3.491, 6.581], [0.153, 6.465, 12.234], [0.278, 0.039, 5.706], [2.464, 6.873, 5.972], [5.657, 8.378, 11.764], [0.528, 1.597, 7.895], [10.284, 7.475, 11.025], [1.073, 1.298, 6.365], [7.242, 7.103, 20.374], [0.563, 6.697, 16.823], [8.368, 5.352, 20.196], [2.16, 8.84, 23.87], [0.69, 8.843, 22.476], [1.904, 5.394, 18.516], [8.66, 8.851, 22.269], [2.162, 1.838, 23.869], [8.479, 8.848, 20.202], [0.374, 10.437, 16.716], [9.815, 7.115, 20.613], [1.014, 0.092, 24.29], [5.874, 10.139, 16.792], [2.161, 5.336, 23.867], [10.078, 3.59, 22.754], [9.949, 1.819, 18.742], [7.415, 5.342, 23.854], [3.459, 7.089, 24.239], [4.824, 7.091, 22.764], [3.234, 1.946, 20.167], [3.458, 0.089, 24.245], [3.885, 9.475, 14.68], [7.171, 8.821, 18.527], [9.814, 8.859, 18.683], [8.661, 1.841, 22.272], [10.313, 8.25, 14.593], [0.693, 5.339, 22.471], [4.822, 0.09, 22.766], [3.3, 5.257, 20.164], [2.023, 2.075, 18.292], [1.8, 8.814, 18.629], [9.793, 3.62, 20.573], [3.406, 8.844, 22.284], [3.313, 0.116, 17.041], [2.077, 7.058, 20.388], [7.124, 1.722, 18.492], [4.49, 3.578, 20.684], [5.936, 8.842, 22.47], [4.825, 3.59, 22.763], [0.565, 3.558, 18.843], [1.995, 3.616, 20.326], [5.938, 1.839, 22.477], [8.455, 7.132, 16.657], [10.08, 7.091, 22.752], [3.164, 8.855, 20.152], [8.711, 7.094, 24.222], [6.268, 0.088, 24.288], [7.413, 8.842, 23.855], [8.664, 5.343, 22.269], [5.799, 6.993, 18.916], [1.014, 3.591, 24.29], [8.71, 0.093, 24.232], [3.41, 1.837, 22.283], [2.064, 0.2, 20.249], [0.593, 10.539, 18.854], [7.302, 10.561, 20.349], [7.416, 1.84, 23.86], [10.076, 0.093, 22.757], [3.458, 3.586, 24.239], [5.856, 0.172, 18.894], [8.441, 1.848, 20.111], [5.938, 5.342, 22.469], [6.269, 3.594, 24.285], [1.017, 7.088, 24.285], [4.582, 7.047, 20.578], [8.709, 3.592, 24.225], [0.612, 7.172, 18.96], [3.41, 5.337, 22.283], [6.254, 3.612, 18.185], [0.692, 1.842, 22.474], [6.27, 7.092, 24.283], [4.581, 0.102, 20.561], [8.338, 9.775, 15.414], [2.192, 5.799, 16.536], [7.959, 2.646, 13.139], [4.588, 8.759, 18.66], [2.738, 3.936, 16.457], [9.902, 1.596, 14.617], [10.168, 10.254, 15.11], [8.989, 5.1, 16.785], [7.747, 3.778, 16.742], [1.251, 10.136, 13.899], [1.771, 5.842, 14.616], [7.297, 3.623, 20.071], [9.292, 5.434, 14.838], [9.84, 10.553, 20.59], [0.011, 4.018, 16.869], [3.284, 7.281, 16.623], [5.817, 7.628, 16.482], [6.191, 0.572, 12.648], [4.734, 5.242, 18.64], [7.4, 8.608, 16.619], [3.51, 2.219, 16.757], [0.114, 6.529, 14.141], [4.209, 9.119, 16.45], [7.236, 5.542, 18.362], [5.157, 2.975, 16.541], [2.862, 0.394, 13.552], [9.761, 5.409, 18.714], [4.572, 1.876, 18.614]]}, "run_times": ["melt and quench of 2 cells with the learned potential PET-MAD, 64 runs (172 atoms): 2,460 to 5,323 s each on 4 vCPUs (AMD EPYC, Intel Xeon).", "r²SCAN relaxation, 128 runs (172 atoms): 103 to 619 s each on 16 vCPUs (AMD EPYC, Intel Xeon).", "HSE06 single point, 4 runs (172 atoms): 422 to 573 s each on 16 vCPUs (AMD EPYC)."]}